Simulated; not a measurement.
{"formula": "SmNbO4", "space_group": "C2/c", "property": "cell", "units": {"volume": "Å³ per atom", "a": "Å", "b": "Å", "c": "Å", "β": "degrees"}, "notes": ["A calculated cell leaves out zero-point and thermal expansion, unless its method names them.", "The starting structure is a calculated one from the Materials Project, with 12 atoms in the primitive cell.", "Our PAW files hold the 4f electrons of Sm in the core, as those of a trivalent ion, so its 4f moments and levels are left out unless a method treats that shell by name.", "A method without structure_from relaxed the crystal itself. Its time sums all of its runs on this crystal, with any search of magnetic orders. A method with structure_from starts from that ground state, whose runs its time leaves out, and so does one with relaxed_again_from, which then relaxes the crystal by its own method. Runs on elements and free atoms, which many crystals share, are mostly left out too. Machines differ, so like runs' times can differ severalfold. K-points are counted before symmetry."], "calculated": {"the local density approximation": [{"method": "LDA", "program": "dft", "values": {"volume": 12.32, "a": 7.022, "b": 10.977, "c": 5.059, "β": 130.69}, "vCPU_hours": 0.063, "longest_run": "LDA relaxation (12 atoms, 60 k-points, 11 steps): 22 s on 4 vCPUs (AMD EPYC)"}], "GGAs": [{"method": "BLYP", "program": "dft", "values": {"volume": 13.87}, "vCPU_hours": 0.12, "longest_run": "BLYP relaxation (12 atoms, 60 k-points, 12 steps): 26 s on 4 vCPUs (AMD EPYC)", "notes_on_the_results": {"notes": ["Its relaxed structure has space group I4_1/a."]}}, {"method": "PBE", "program": "dft", "values": {"volume": 13.32, "a": 7.338, "b": 11.347, "c": 5.224, "β": 132.7}, "vCPU_hours": 0.067, "longest_run": "PBE relaxation (12 atoms, 60 k-points, 12 steps): 26 s on 4 vCPUs (AMD EPYC)"}, {"method": "PBEsol", "program": "dft", "values": {"volume": 12.69, "a": 7.106, "b": 11.118, "c": 5.106, "β": 130.97}, "vCPU_hours": 0.066, "longest_run": "PBEsol relaxation (12 atoms, 60 k-points, 11 steps): 23 s on 4 vCPUs (AMD EPYC)"}, {"method": "revPBE", "program": "dft", "values": {"volume": 13.7}, "vCPU_hours": 0.11, "longest_run": "revPBE relaxation (12 atoms, 60 k-points, 11 steps): 24 s on 4 vCPUs (AMD EPYC)", "notes_on_the_results": {"notes": ["Its relaxed structure has space group I4_1/a."]}}, {"method": "RPBE", "program": "dft", "values": {"volume": 13.82}, "vCPU_hours": 0.098, "longest_run": "RPBE relaxation (12 atoms, 60 k-points, 10 steps): 22 s on 4 vCPUs (AMD EPYC)", "notes_on_the_results": {"notes": ["Its relaxed structure has space group I4_1/a."]}}], "GGAs with dispersion forces": [{"method": "PBE+D3", "program": "dft", "values": {"volume": 12.97, "a": 7.211, "b": 11.217, "c": 5.157, "β": 131.71}, "vCPU_hours": 0.059, "longest_run": "PBE+D3 relaxation (12 atoms, 60 k-points, 10 steps): 21 s on 4 vCPUs (AMD EPYC)"}, {"method": "revPBE+D3", "program": "dft", "values": {"volume": 13.01, "a": 7.234, "b": 11.235, "c": 5.167, "β": 131.95}, "vCPU_hours": 0.062, "longest_run": "revPBE+D3 relaxation (12 atoms, 60 k-points, 10 steps): 23 s on 4 vCPUs (AMD EPYC)"}], "meta-GGAs": [{"method": "r²SCAN", "program": "dft", "values": {"volume": 12.94, "a": 7.204, "b": 11.203, "c": 5.151, "β": 131.66}, "vCPU_hours": 0.069, "longest_run": "r²SCAN relaxation (12 atoms, 60 k-points, 7 steps): 9 s on 4 vCPUs (AMD EPYC)"}, {"method": "r²SCAN+D3", "program": "dft", "values": {"volume": 12.81, "a": 7.17, "b": 11.15, "c": 5.133, "β": 131.49}, "vCPU_hours": 0.067, "longest_run": "r²SCAN+D3 relaxation (12 atoms, 60 k-points, 8 steps): 10 s on 4 vCPUs (AMD EPYC)"}, {"method": "r²SCAN+D4", "program": "dft", "values": {"volume": 12.85, "a": 7.185, "b": 11.165, "c": 5.14, "β": 131.61}, "vCPU_hours": 0.084, "longest_run": "r²SCAN+D4 relaxation (12 atoms, 60 k-points, 8 steps): 10 s on 4 vCPUs (AMD EPYC)"}, {"method": "r²SCAN+rVV10", "program": "dft", "values": {"volume": 12.79, "a": 7.163, "b": 11.142, "c": 5.13, "β": 131.42}, "vCPU_hours": 0.13, "longest_run": "r²SCAN+rVV10 relaxation (12 atoms, 60 k-points, 8 steps): 11 s on 16 vCPUs (AMD EPYC)"}], "hybrid functionals": [{"method": "B3LYP", "program": "dft", "values": {"volume": 13.47, "a": 7.51, "b": 11.4, "c": 5.314, "β": 134.72}, "vCPU_hours": 1.0, "longest_run": "B3LYP relaxation (12 atoms, 3×3×3 k-mesh, 11 steps): 2.9 min on 16 vCPUs (AMD EPYC)", "notes_on_the_results": {"notes": ["Its relaxed structure has space group I4_1/a, to within 0.1 Å."]}}, {"method": "HSE06", "program": "dft", "values": {"volume": 12.89, "a": 7.18, "b": 11.199, "c": 5.134, "β": 131.5}, "vCPU_hours": 0.78, "longest_run": "HSE06 relaxation (12 atoms, 3×3×3 k-mesh, 5 steps): 2.0 min on 16 vCPUs (AMD EPYC)"}, {"method": "HSE06+D3", "program": "dft", "values": {"volume": 12.52, "a": 7.085, "b": 11.055, "c": 5.084, "β": 130.99}, "vCPU_hours": 1.3, "longest_run": "HSE06+D3 relaxation (12 atoms, 3×3×3 k-mesh, 9 steps): 3.2 min on 16 vCPUs (AMD EPYC)"}, {"method": "HSEsol", "program": "dft", "values": {"volume": 12.51, "a": 7.067, "b": 11.056, "c": 5.075, "β": 130.79}, "vCPU_hours": 0.85, "longest_run": "HSEsol relaxation (12 atoms, 3×3×3 k-mesh, 11 steps): 2.1 min on 16 vCPUs (AMD EPYC)"}, {"method": "PBE0", "program": "dft", "values": {"volume": 12.88, "a": 7.182, "b": 11.196, "c": 5.135, "β": 131.51}, "vCPU_hours": 0.58, "longest_run": "PBE0 relaxation (12 atoms, 3×3×3 k-mesh, 5 steps): 90 s on 16 vCPUs (AMD EPYC)"}, {"method": "r²SCAN0", "program": "dft", "values": {"volume": 12.73, "a": 7.143, "b": 11.133, "c": 5.112, "β": 131.27}, "vCPU_hours": 1.1, "longest_run": "r²SCAN0 relaxation (12 atoms, 3×3×3 k-mesh, 8 steps): 3.2 min on 16 vCPUs (AMD EPYC)"}, {"method": "r²SCANh", "program": "dft", "values": {"volume": 12.86, "a": 7.185, "b": 11.177, "c": 5.138, "β": 131.6}, "vCPU_hours": 0.76, "longest_run": "r²SCANh relaxation (12 atoms, 3×3×3 k-mesh, 4 steps): 1.9 min on 16 vCPUs (AMD EPYC)"}]}}